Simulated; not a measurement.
{"material": "amorphous SiO₂/largely crystalline HfO₂ with an oxide layer of Pb", "family": "dipole layers between amorphous silica and largely crystalline hafnia", "design": {"dopant": "Pb", "codopant": null, "share": 50}, "added_cations_1e14_per_cm2": {"Pb": 7.26}, "method": "Learned potentials made this structure. NEP89 quenched the two films, and PET-MAD relaxed them, and then, with every mass set to 25 u, melted the middle of the stack at 5000 K, held it at 3200 K for 4.5 ps, cooled it to 1400 K in 9 ps and then to 100 K, and relaxed it. r²SCAN at 500 eV (PAW, Γ point, dipole correction) then relaxed it for up to 12 steps, towards 0.12 eV/Å. Atoms tagged 0 stayed where the potentials put them, and those tagged 2 moved as one body. The undoped stacks' and crystalline oxides' values were calculated beforehand in the DFT code, with the same PAW files. A threshold shift is the vacuum step of a blank, which is the same stack with a layer of HfO₂, less this stack's.", "check_against_measurements": "This method missed its check: for six elements, differences between mean shifts were 0.32 V off, where 0.25 was allowed and predicting no change gives 0.44. That supports a large change's direction, and not its size. The other quantities are unchecked. No measured shift was compared for Pb.", "limits": "There is no silicon channel, gate metal or fixed charge, and the layer was put at the interface by hand. The potentials have no explicit long-range electrostatics. PET-MAD's energies favour large dipoles more than r²SCAN's do, so it probably exaggerates differences between layers. The slab's free faces can set its gap. The melt's height is fixed by an assumed volume for each oxide, which the added thickness mostly repeats.", "note": "This is one small glass. Its step scatters from glass to glass by 0.6 to 1.2 V, depending on the layer, so only the mean of many is a prediction. A state's shares are as the DFT code divides it among the atoms, and another division would give other shares.", "zero_of_the_shifts": "The blank only adds HfO₂ to HfO₂, which should shift nothing, yet its vacuum step lies 0.26 ± 0.05 V from that of the stack with no layer, for an unknown cause. So the zero of these shifts is unsure by about that much, and those from the blank were mostly more negative than the measured ones.", "threshold_shift_of_all_cells_V": {"mean": -0.876, "standard_error": 0.071, "cells": 128, "mean_from_the_stack_with_no_layer": -0.611}, "r2SCAN": {"vacuum_step_hafnia_less_silica_eV": 0.261, "slab_gap_eV": 2.878, "highest_filled_state_shares": {"O": 0.75, "Si": 0.01, "Hf": 0.02, "Pb": 0.22}, "lowest_empty_state_shares": {"O": 0.38, "Si": 0.02, "Hf": 0.03, "Pb": 0.57}, "threshold_shift_V": -1.627, "largest_force_left_eV_per_angstrom": 1.126, "dopants": {"Pb": {"effective_coordination_number": 3.44, "oxygen_bond_angstrom": 2.341, "share_of_its_oxygens_on_Si": 0.58, "share_of_its_oxygens_on_Hf": 0.53}}, "Si_O_Si_bridges": 42, "oxygens_on_one_Si": 12, "O_O_bonds": 0}, "structure_from_the_learned_potentials": {"cell_angstrom": [10.5, 10.5, 30.0], "elements": "O O O O O Si Si O Si Si Si Si O O O O O O Si O O O Si O Si Si O Si Si O O O O O O Si O O O O Si O O O O Si Si Si O O O Si Si Si O O O O O O O Si O O O Si O O Si Si O O Hf O O O Hf Hf O O O O Hf O O Hf O O Hf O Hf O O O Hf O O O O O Hf Hf O O O O O O O Hf O O O O O O O Hf Hf Hf Hf O O O O O Hf O O Hf Hf O O Hf Hf O O Hf Hf O Hf Hf O O O O Pb O O Pb O Pb O Pb Pb Pb O Pb Pb O", "tags": "0001110111010010110000111011001110100011000101001010110000100111100011111221121121211121112222111222211222222112111211222111222222121121121112211111111111111111", "positions_angstrom": [[0.65, 7.372, 8.794], [7.923, 1.244, 9.023], [8.606, 9.774, 6.01], [2.181, 3.022, 13.357], [3.182, 9.928, 10.672], [7.799, 6.662, 10.192], [7.054, 9.508, 6.452], [6.474, 6.862, 11.106], [8.075, 2.823, 9.398], [5.634, 6.164, 12.374], [3.577, 5.791, 7.385], [5.659, 9.935, 14.014], [9.646, 9.429, 8.317], [1.666, 3.479, 5.458], [8.893, 7.881, 10.324], [0.365, 2.667, 7.556], [8.587, 1.331, 18.988], [2.143, 6.892, 11.021], [6.63, 6.561, 7.188], [2.725, 1.775, 7.079], [2.504, 6.864, 6.785], [7.392, 6.573, 8.632], [2.523, 1.519, 12.841], [1.436, 1.085, 11.677], [5.024, 3.491, 17.156], [6.426, 0.661, 8.76], [5.512, 0.531, 10.079], [9.876, 4.444, 10.834], [10.016, 9.482, 6.749], [9.395, 3.806, 5.685], [9.449, 3.009, 10.254], [8.58, 5.413, 10.868], [5.252, 9.839, 12.419], [0.58, 0.2, 6.566], [1.476, 8.938, 18.884], [1.262, 1.297, 7.569], [8.175, 3.65, 7.998], [7.003, 2.709, 5.758], [6.85, 3.269, 10.291], [2.434, 4.355, 11.145], [0.353, 3.848, 6.409], [1.536, 0.612, 8.998], [5.041, 6.431, 7.476], [3.962, 1.605, 11.919], [3.737, 4.37, 6.639], [2.646, 7.055, 12.593], [5.783, 1.675, 6.068], [3.136, 2.977, 6.074], [0.072, 4.339, 12.304], [4.432, 2.27, 5.341], [2.703, 0.585, 14.07], [7.929, 3.869, 6.411], [1.959, 5.565, 10.127], [1.655, 10.496, 10.494], [6.676, 9.743, 8.025], [6.801, 7.912, 6.283], [5.627, 1.62, 7.702], [6.175, 0.134, 5.626], [4.274, 7.026, 12.568], [0.434, 5.36, 7.026], [0.163, 8.031, 6.332], [10.177, 8.492, 9.522], [0.534, 9.334, 10.59], [5.232, 4.599, 12.169], [2.006, 8.311, 13.277], [0.928, 6.899, 7.239], [2.892, 5.455, 8.816], [7.207, 5.324, 6.301], [4.497, 0.16, 11.286], [1.682, 4.338, 12.611], [0.439, 5.12, 9.826], [2.11, 5.684, 13.381], [10.322, 2.691, 19.025], [1.555, 0.151, 22.646], [10.3, 8.256, 24.656], [6.794, 6.553, 21.05], [6.819, 7.885, 19.474], [3.303, 1.567, 23.13], [1.528, 1.306, 18.98], [3.356, 7.572, 17.086], [6.804, 0.197, 24.601], [10.311, 3.642, 17.214], [10.301, 6.816, 23.133], [5.215, 9.1, 18.863], [1.701, 3.819, 18.935], [8.515, 5.14, 20.541], [5.051, 7.93, 22.843], [5.148, 6.607, 19.034], [1.487, 10.38, 20.465], [5.063, 1.352, 19.167], [5.052, 9.404, 24.231], [8.563, 5.402, 22.647], [3.302, 0.198, 24.603], [8.549, 7.928, 22.845], [3.223, 2.496, 19.322], [3.26, 1.281, 20.989], [8.419, 3.836, 18.915], [6.798, 8.256, 24.659], [5.052, 2.682, 22.839], [6.803, 5.446, 24.602], [5.052, 4.153, 24.23], [1.611, 5.132, 20.551], [8.311, 6.436, 19.003], [10.305, 5.447, 24.606], [3.302, 5.448, 24.604], [3.303, 8.258, 24.657], [8.563, 0.15, 22.647], [1.554, 5.4, 22.647], [10.304, 0.196, 24.604], [10.288, 7.735, 19.124], [4.616, 9.069, 14.953], [8.552, 2.679, 22.844], [3.339, 6.56, 20.961], [10.295, 9.247, 20.713], [3.314, 9.298, 20.598], [1.551, 7.929, 22.846], [1.698, 6.423, 19.03], [3.288, 7.82, 19.125], [3.3, 6.818, 23.132], [6.8, 6.817, 23.133], [1.552, 9.403, 24.232], [6.603, 6.249, 13.675], [3.386, 3.993, 20.752], [10.308, 1.285, 20.958], [5.057, 0.154, 22.646], [10.304, 3.006, 24.654], [8.552, 9.402, 24.232], [6.8, 3.008, 24.656], [1.555, 2.679, 22.843], [1.554, 4.152, 24.231], [8.642, 10.43, 20.502], [3.304, 3.007, 24.656], [8.525, 8.949, 18.933], [5.041, 5.226, 20.52], [6.801, 1.569, 23.131], [10.273, 6.544, 20.865], [5.699, 0.983, 14.532], [8.555, 4.152, 24.231], [5.055, 10.384, 20.555], [6.866, 1.299, 20.981], [6.892, 2.504, 19.31], [10.303, 1.566, 23.13], [5.053, 5.403, 22.645], [10.303, 4.025, 20.583], [3.704, 2.517, 17.166], [6.373, 2.542, 17.15], [2.224, 9.257, 15.232], [10.283, 6.716, 17.266], [7.122, 9.247, 14.189], [5.281, 7.166, 16.267], [6.826, 9.292, 20.883], [6.124, 3.382, 14.129], [5.019, 3.974, 18.735], [4.714, 3.442, 10.253], [8.674, 5.143, 16.984], [1.548, 5.263, 16.95], [5.074, 4.525, 15.921], [8.343, 7.628, 13.656], [5.016, 0.523, 16.819], [6.724, 4.012, 20.726]]}, "structure_after_r2SCAN": {"cell_angstrom": [10.5, 10.5, 30.0], "elements": "O O O O O Si Si O Si Si Si Si O O O O O O Si O O O Si O Si Si O Si Si O O O O O O Si O O O O Si O O O O Si Si Si O O O Si Si Si O O O O O O O Si O O O Si O O Si Si O O Hf O O O Hf Hf O O O O Hf O O Hf O O Hf O Hf O O O Hf O O O O O Hf Hf O O O O O O O Hf O O O O O O O Hf Hf Hf Hf O O O O O Hf O O Hf Hf O O Hf Hf O O Hf Hf O Hf Hf O O O O Pb O O Pb O Pb O Pb Pb Pb O Pb Pb O", "tags": "0001110111010010110000111011001110100011000101001010110000100111100011111221121121211121112222111222211222222112111211222111222222121121121112211111111111111111", "positions_angstrom": [[0.65, 7.372, 8.794], [7.923, 1.244, 9.023], [8.606, 9.774, 6.01], [2.057, 2.907, 13.378], [3.232, 9.903, 10.663], [7.787, 6.698, 10.187], [7.054, 9.508, 6.452], [6.412, 6.94, 10.994], [8.133, 2.811, 9.398], [5.835, 6.389, 12.465], [3.577, 5.791, 7.385], [6.23, 10.345, 13.689], [9.646, 9.429, 8.317], [1.666, 3.479, 5.458], [8.902, 7.903, 10.332], [0.365, 2.667, 7.556], [8.507, 1.833, 18.33], [2.398, 6.802, 11.058], [6.63, 6.561, 7.188], [2.725, 1.775, 7.079], [2.504, 6.864, 6.785], [7.392, 6.573, 8.632], [2.535, 1.427, 12.903], [1.439, 0.919, 11.776], [4.983, 3.93, 16.495], [6.426, 0.661, 8.76], [5.462, 0.631, 10.023], [9.88, 4.486, 10.83], [10.016, 9.482, 6.749], [9.395, 3.806, 5.685], [9.537, 3.049, 10.192], [8.566, 5.436, 10.846], [5.499, 9.946, 12.28], [0.58, 0.2, 6.566], [1.381, 9.474, 18.217], [1.262, 1.297, 7.569], [8.175, 3.65, 7.998], [7.003, 2.709, 5.758], [6.982, 3.232, 10.39], [2.388, 4.213, 11.134], [0.353, 3.848, 6.409], [1.536, 0.612, 8.998], [5.041, 6.431, 7.476], [3.912, 1.579, 11.935], [3.737, 4.37, 6.639], [2.747, 6.983, 12.676], [5.783, 1.675, 6.068], [3.136, 2.977, 6.074], [0.042, 4.366, 12.317], [4.432, 2.27, 5.341], [2.807, 0.541, 14.186], [7.929, 3.869, 6.411], [2.028, 5.508, 10.172], [1.7, 10.459, 10.491], [6.676, 9.743, 8.025], [6.801, 7.912, 6.283], [5.627, 1.62, 7.702], [6.175, 0.134, 5.626], [4.382, 7.07, 12.816], [0.434, 5.36, 7.026], [0.163, 8.031, 6.332], [10.187, 8.489, 9.511], [0.583, 9.288, 10.574], [5.626, 4.792, 12.333], [1.954, 8.169, 13.332], [0.928, 6.899, 7.239], [2.892, 5.455, 8.816], [7.207, 5.324, 6.301], [4.528, 0.196, 11.261], [1.656, 4.241, 12.611], [0.467, 5.213, 9.886], [2.222, 5.555, 13.354], [10.201, 3.183, 18.43], [1.466, 0.66, 21.987], [10.21, 8.765, 23.997], [6.708, 7.059, 20.362], [6.718, 8.418, 18.821], [3.213, 2.076, 22.47], [1.434, 1.814, 18.31], [3.182, 8.35, 16.419], [6.714, 0.706, 23.941], [10.233, 4.158, 16.569], [10.211, 7.325, 22.473], [5.079, 9.588, 18.266], [1.569, 4.318, 18.333], [8.41, 5.628, 19.9], [4.961, 8.439, 22.183], [5.004, 7.108, 18.371], [1.395, 10.91, 19.817], [4.934, 1.87, 18.505], [4.962, 9.913, 23.572], [8.473, 5.911, 21.987], [3.212, 0.707, 23.943], [8.459, 8.437, 22.185], [3.134, 2.998, 18.651], [3.15, 1.785, 20.33], [8.32, 4.333, 18.263], [6.708, 8.765, 24.0], [4.962, 3.191, 22.18], [6.714, 5.956, 23.942], [4.962, 4.662, 23.57], [1.518, 5.66, 19.908], [8.285, 6.952, 18.349], [10.215, 5.956, 23.947], [3.212, 5.958, 23.945], [3.213, 8.767, 23.997], [8.473, 0.659, 21.987], [1.464, 5.91, 21.988], [10.214, 0.705, 23.945], [10.199, 8.249, 18.519], [5.459, 9.57, 14.855], [8.463, 3.188, 22.185], [3.24, 7.066, 20.31], [10.206, 9.755, 20.056], [3.192, 9.81, 19.977], [1.462, 8.438, 22.186], [1.593, 6.948, 18.381], [3.214, 8.358, 18.541], [3.211, 7.327, 22.472], [6.71, 7.326, 22.473], [1.463, 9.912, 23.572], [6.93, 6.893, 13.527], [3.326, 4.508, 20.046], [10.216, 1.806, 20.282], [4.967, 0.664, 21.986], [10.214, 3.515, 23.994], [8.463, 9.911, 23.572], [6.711, 3.517, 23.996], [1.465, 3.188, 22.183], [1.465, 4.661, 23.572], [8.536, 10.938, 19.845], [3.215, 3.516, 23.996], [8.43, 9.46, 18.298], [4.975, 5.708, 19.858], [6.712, 2.078, 22.471], [10.199, 7.047, 20.228], [5.913, 1.415, 14.08], [8.466, 4.662, 23.571], [4.952, 10.92, 19.891], [6.768, 1.791, 20.302], [6.77, 2.994, 18.643], [10.214, 2.075, 22.47], [4.964, 5.912, 21.986], [10.192, 4.533, 19.958], [3.535, 3.197, 16.551], [6.288, 2.915, 16.482], [1.322, 9.192, 15.292], [10.254, 7.344, 16.547], [7.759, 9.944, 13.566], [5.185, 7.422, 15.716], [6.734, 9.798, 20.228], [6.881, 3.448, 14.126], [5.098, 4.47, 18.06], [4.923, 3.652, 10.543], [8.627, 5.715, 16.36], [1.541, 5.534, 16.367], [5.22, 4.893, 15.234], [8.776, 8.156, 13.278], [4.336, 0.72, 15.887], [6.647, 4.496, 20.103]]}, "run_times": ["melt and quench of 2 cells with the learned potential PET-MAD, 64 runs (160 atoms): 1,930 to 5,071 s each on 4 vCPUs (AMD EPYC, Intel Xeon).", "r²SCAN relaxation, 128 runs (160 atoms): 90 to 915 s each on 16 vCPUs (AMD EPYC, Intel Xeon).", "HSE06 single point, 4 runs (160 atoms): 415 to 471 s each on 16 vCPUs (AMD EPYC)."]}